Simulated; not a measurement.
{"formula": "Fe3OF5", "space_group": "Pm", "property": "effective masses", "method": {"name": "r²SCAN+U without spin–orbit coupling or phonons, as the bare bands' conductivity masses, averaged over each edge's carriers at 300 K", "program": "The DFT code and BoltzTraP2 26.3.1"}, "notes": ["A carrier's mass is the harmonic mean over directions.", "The distance to the next band is the least at one k-point, among the states within 0.1 eV of the edge.", "A density-of-states mass is that of one band with both spins which would hold as many carriers.", "The moments are held in their order, which a real crystal may have lost at 300 K. Another order, even of nearly the same energy, can halve or double a heavy mass.", "Values are capped at 50 mₑ. A heavier mass is only rough, and the interpolation's noise can make it far too light.", "These masses can depend strongly on the U, and with the same U two codes differed by a quarter in one of our tests. Real carriers in such a crystal may hop as small polarons, which are left out.", "Coordinates of k are in the reciprocal axes of the conventional cell.", "The remaining notes are on the crystal's structure and ground state.", "In our tests on five chlorides and bromides, the gap in r²SCAN with a U was up to 1.5 eV too narrow. We have tested no fluoride, whose gap may be several eV too narrow.", "r²SCAN+U can choose the wrong magnetic order, or give one to a crystal that really has none."], "caution": "Some of these results are doubtful; see the notes after them.", "values": {"electron_mass_mₑ": 38, "electron_masses_by_direction_mₑ": {"along b": 17, "along a": 48, "normal to the ab plane": "over 50"}, "electron_density_of_states_mass_mₑ": 15, "effective_density_of_conduction_states_at_300_K_per_cm3": 1.4e+21, "conduction_bottom_at": "zone-boundary point k = (0.5, 0.5, 0)", "distance_to_the_next_conduction_band_of_its_spin_eV": 0.01, "distance_to_the_conduction_bottom_of_the_other_spin_eV": 0.1, "hole_mass_mₑ": 13, "hole_masses_by_direction_mₑ": {"along b": 4.3, "along a": "over 50", "normal to the ab plane": "over 50"}, "hole_density_of_states_mass_mₑ": 13, "effective_density_of_valence_states_at_300_K_per_cm3": 1.1e+21, "valence_top_at": "zone-boundary point k = (0.5, 0.5, −0.5)", "distance_to_the_next_valence_band_of_its_spin_eV": 0.25, "distance_to_the_valence_top_of_the_other_spin_eV": 0.01}, "structure": {"cell": {"a": 6.7, "b": 3.146, "c": 10.58, "beta": 108.28}, "sites": [["Fe", "1a", 0, 0, 0], ["Fe", "1a", 0.297, 0, 0.6512], ["Fe", "1a", 0.6326, 0, 0.325], ["Fe", "1b", 0.144, 0.5, 0.3502], ["Fe", "1b", 0.4535, 0.5, 0.9896], ["Fe", "1b", 0.8027, 0.5, 0.6648], ["O", "1a", 0.1974, 0, 0.4568], ["O", "1b", 0.1641, 0.5, -0.0009], ["F", "1a", 0.0648, 0, 0.2003], ["F", "1a", 0.4105, 0, 0.8528], ["F", "1a", 0.546, 0, 0.1289], ["F", "1a", 0.7337, 0, 0.5229], ["F", "1a", 0.8626, 0, 0.805], ["F", "1b", 0.0974, 0.5, 0.6682], ["F", "1b", 0.4204, 0.5, 0.3196], ["F", "1b", 0.5074, 0.5, 0.6588], ["F", "1b", 0.7792, 0.5, 0.0008], ["F", "1b", 0.8396, 0.5, 0.3235]], "relaxed_in": "r²SCAN+U (U = 2.5 eV on Fe)", "starting_structure": "a calculated one from the Alexandria database"}, "ground_state": {"method": "r²SCAN+U", "program": "dft", "energy_above_hull_meV_per_atom": 27, "magnetic_order": "ferrimagnetic"}, "notes_on_the_results": {"notes": ["Electrons, whose edge lies at the zone-boundary point k = (0.5, 0.5, 0): 17.2 mₑ along b, 47.6 along a and over 100000 normal to the ab plane, with a harmonic mean of 37.9. Their density-of-states mass, that of one band with both spins which would hold as many carriers as all their valleys do, is 14.6 mₑ. At the edge's own wavevector, the next band of its spin lies 0.04 eV higher. Among the states within 0.1 eV of the edge, that vertical distance falls to about 0.01 eV. The other spin's edge lies about 0.10 eV higher.", "Holes, whose edge lies at the zone-boundary point k = (0.5, 0.5, −0.5): 4.31 mₑ along b, 1500 along a and over 100000 normal to the ab plane, with a harmonic mean of 12.9. Their density-of-states mass, that of one band with both spins which would hold as many carriers as all their valleys do, is 12.6 mₑ. At the edge's own wavevector, the next band of its spin lies 0.46 eV lower. Among the states within 0.1 eV of the edge, that vertical distance falls to about 0.25 eV. The other spin's edge lies about 0.01 eV lower.", "The gap of these bands, 0.52 eV, is well under HSE06's, 1.03, but HSE06 can overstate the gaps of such compounds, so either may be the nearer.", "The real crystal may be a metal, without these band edges.", "The remaining notes are on the crystal's structure and ground state.", "Another structure of this formula, one from the Materials Project in space group C2/m, lies 13 meV per atom below the crystal.", "Its opposed Fe moments are equal, as in an antiferromagnet, and it counts as ferrimagnetic only because no symmetry relates their sites.", "In rougher runs, whose k-points may differ, another magnetic order lies only 3.2 meV per Fe above the one that is given, and has a gap in r²SCAN+U that is about 0.4 eV wider."], "on_the_method": {"known_error": "We have no test on magnets or on bands as narrow as its electrons' and holes', whose masses depend strongly on the functional and the U, and whose real carriers often hop as small polarons."}}, "run_times": {"this_property": ["r²SCAN+U single point with band energies, 5 runs (18 atoms, 240 k-points, spin-polarised): from 30 s (bands at 2 k-points) to 86 s (bands at 320 k-points) on 16 vCPUs, summing to 5.0 min.", "BoltzTraP2, band interpolation and Boltzmann transport (18 atoms, 9 bands, 206 irreducible k-points): 7 s on 4 vCPUs (AMD EPYC).", "Together these used 80 vCPU-minutes."]}}